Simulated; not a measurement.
{"formula": "Ta4MnRu3", "space_group": "Pmmm", "property": "relaxed structure and formation energy", "method": {"name": "r²SCAN", "program": "our DFT code", "known_error": "On magnetic metals in our tests, it missed measured formation enthalpies by 0.08 eV per atom and volumes by 2% on average. Its competing phases and elements may have used any of our builds. Put on one zero, their energies agreed within 0.13 meV per atom in nine of ten, but about one magnetic run in fifty ended in another state."}, "notes": ["A learned potential took the relaxation's first steps, and DFT finished it. No distortion of lower symmetry was looked for, except any that an order of spins or orbitals brings, so the crystal may be unstable against one.", "The values with spin–orbit coupling rest on a further run, with no atom moved and the spins started along c. All the others leave it out. In our tests on six compounds, our DFT code and VASP differed by 0.01 eV per atom on average in the coupling's effect on the formation energy.", "The hull is built from a list of measured and predicted phases of these elements, in the same method. Most of those were relaxed by a learned potential and then loosely by DFT, which in a few left the potential's cell as it was.", "In our tests the cohesive energies of 22 transition metals missed by 0.4 eV per atom on average, and a compound carries its elements' errors in proportion.", "The states at the Fermi level are averaged over about 0.1 eV.", "A label such as Ta1 counts that element's sites, in the structure's order.", "The formation energy is relative to bcc Ta, antiferromagnetic δ-Mn (lower in r²SCAN than its usual form) and hcp Ru.", "Our list of phases has no other structure of this formula, so none was compared.", "r²SCAN can give a metal moments that are too large, or that the real one lacks, and can choose the wrong order."], "caution": "Some of these results are doubtful; see the notes after them.", "structure": {"cell": {"a": 3.099, "b": 4.467, "c": 8.911}, "sites": [["Ta", "1a", 0, 0, 0], ["Ta", "1c", 0, 0, 0.5], ["Ta", "2r", 0, 0.5, 0.2358], ["Mn", "1f", 0.5, 0.5, 0], ["Ru", "1h", 0.5, 0.5, 0.5], ["Ru", "2s", 0.5, 0, 0.2579]], "relaxed_in": "r²SCAN", "before_relaxation": {"source": "a calculated one from the Alexandria database", "space_group": "Pmmm", "cell": {"a": 3.276, "b": 4.385, "c": 8.72}, "sites": [["Ta", "1a", 0, 0, 0], ["Ta", "1c", 0, 0, 0.5], ["Ta", "2r", 0, 0.5, 0.2372], ["Mn", "1f", 0.5, 0.5, 0], ["Ru", "1h", 0.5, 0.5, 0.5], ["Ru", "2s", 0.5, 0, 0.2528]]}}, "values": {"formation_energy_eV_per_atom": -0.289, "energy_above_hull_meV_per_atom": 77, "cohesive_energy_eV_per_atom": 7.03, "band_gap_eV": 0.0, "states_at_fermi_level_per_eV_per_atom": 0.83, "unenhanced_sommerfeld_coefficient_mJ_per_K2_per_mol_of_atoms": 1.96, "density_g_per_cm3": 14.57, "volume_Å3_per_atom": 15.42, "magnetic_order": "antiferromagnetic", "kind_of_order_is_decided_in_this_method": false, "net_moment_μB_per_formula_unit": 0.0, "formation_energy_with_spin_orbit_eV_per_atom": -0.301, "band_gap_with_spin_orbit_eV": 0.0, "states_at_fermi_level_with_spin_orbit_per_eV_per_atom": 0.82, "dimensions_of_bonding": 3, "is_polar": false, "nearest_neighbours_Å": {"Ta–Mn": 2.61, "Ta–Ru": 2.66}, "neighbours": {"Ta1": "4 Mn at 2.72 Å, 4 Ru at 2.77 Å and 6 Ta (4 at 3.07 and 2 at 3.10 Å)", "Ta2": "8 Ru (4 at 2.66 and 4 at 2.72 Å) and 6 Ta (2 at 3.10 and 4 at 3.25 Å)", "Ta3": "2 Mn at 2.61 Å, 6 Ru (4 at 2.73 and 2 at 2.82 Å) and 6 Ta (2 at 3.07, 2 at 3.10 and 2 at 3.25 Å)", "Mn": "8 Ta (4 at 2.61 and 4 at 2.72 Å) and 2 Mn at 3.10 Å", "Ru1": "8 Ta (4 at 2.72 and 4 at 2.82 Å) and 6 Ru (2 at 3.10 and 4 at 3.11 Å)", "Ru2": "8 Ta (2 at 2.66, 4 at 2.73 and 2 at 2.77 Å) and 4 Ru (2 at 3.10 and 2 at 3.11 Å)"}, "shortest_distances_of_other_pairs_Å": {"Mn–Ru": 3.2}, "lowest_mixture_of_other_formulas": [{"formula": "Ta2MnRu3", "space_group": "P4/mmm", "share_of_atoms": 0.553, "formation_energy_eV_per_atom": -0.429, "structure_is_from": "Alexandria"}, {"formula": "Ta3Ru", "space_group": "P4/mmm", "share_of_atoms": 0.368, "formation_energy_eV_per_atom": -0.313, "structure_is_from": "Alexandria"}, {"formula": "Ta6Mn5Ru", "space_group": "Immm", "share_of_atoms": 0.079, "formation_energy_eV_per_atom": -0.184, "structure_is_from": "Alexandria"}], "energy_above_that_mixture_meV_per_atom": 77}, "notes_on_the_results": {"notes": ["The magnetic order is undecided, since the lowest states are too close to rank with confidence."]}, "run_times": {"relaxation_and_ground_state": ["The learned potential PET-OMat, first guess at the structure, which DFT may not use (8 atoms): 10 s on 4 vCPUs (AMD EPYC).", "Our DFT code, r²SCAN single point, 10 runs: from 13 s (8 atoms, 252 k-points, light settings) to 72 s (16 atoms, 120 k-points, spin-polarised, light settings) on 4 vCPUs (Intel Xeon), summing to 6.1 min.", "Our DFT code, r²SCAN single point, 13 runs (spin-polarised): from 8 s (16 atoms, 108 k-points, light settings) to 72 s (32 atoms, 72 k-points, light settings) on 16 vCPUs, summing to 5.0 min.", "Our DFT code, r²SCAN relaxation, 8 runs (spin-polarised): from 10 s (8 atoms, 288 k-points, 5 steps) to 2.2 min (32 atoms, 96 k-points, 5 steps) on 16 vCPUs, summing to 8.5 min.", "Our DFT code, r²SCAN single point, 2 runs (8 atoms, spin-polarised, light settings): 66 s (216 k-points) and 77 s (224 k-points) on 4 vCPUs (Intel Xeon).", "Our DFT code, r²SCAN single point with band energies (16 atoms, 352 k-points, bands at 166 k-points, spin-polarised): 39 s on 16 vCPUs (AMD EPYC).", "Our DFT code, r²SCAN single point with density of states (16 atoms, 108 k-points, 864-point k-mesh for the density of states, spin-polarised): 18 s on 16 vCPUs (AMD EPYC).", "Our DFT code, r²SCAN+SOC single point with density of states (16 atoms, 108 k-points, 864-point k-mesh for the density of states): 2.8 min on 16 vCPUs (Intel Xeon).", "Together these used 5.2 vCPU-hours."]}}